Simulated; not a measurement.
{"formula": "LaTc2Al2B", "space_group": "P4/mmm", "property": "orbital make-up of the electronic states", "method": {"name": "r²SCAN, with Löwdin's projections of the states", "program": "our DFT code", "known_error": "In our tests on 61 crystals, our DFT code and VASP agreed within 0.05 eV on a centre and 1 point on a share nine times in ten, but another choice of orbitals often changes a share by 10 to 60% of itself, and typically moves a centre by 0.1 eV, or by 0.3 for an early metal's d and 0.7 for a metal's p."}, "notes": ["Our DFT code projects the states on free atoms' orbitals, made orthogonal by Löwdin's method, and our own script averages over energy, so counts and shares are approximate.", "A shell's centre is the mean energy of the middle 80% of its filled states, over all its element's atoms, and its marks are the means around their 10% and 90% points. Its count includes its share of the bonds, so a formally empty shell has one too.", "Energies are from the Fermi level, and states are counted down to −12 eV, or −17 for La 5d, Al 3p and B 2p. A shell may have gaps between its marks, so its centre is a mean and needn't be a level. Weight in a distant band can pull a mark far out, and the centre too.", "Densities of states are of both spins, and are converged to about 5%, except beside narrow peaks and in dips. Those at the Fermi level are averaged over about 0.1 eV, so beside a steep edge they take in its tail.", "The rest of the states lies in shells that aren't named, such as most elements' outer s, or in no orbital, as between the atoms. Most metals' empty p shells aren't projected on, so their neighbours' counts and shares take in part of that weight.", "The d shell of La is wide enough to take in part of the neighbours' states, so its weight in the filled states and at the Fermi level can be too high.", "The f shell of La is empty in the free atom, so its count is mixed in from other states, and its weight in the filled states and at the Fermi level depends much on the projection."], "caution": "The crystal's structure or ground state is in some doubt; see the notes after the results.", "values": {"filled_shells": {"La 5d": {"electrons_per_atom": 2.1, "centre_eV": -2.4, "lower_mark_eV": -6.1, "upper_mark_eV": -0.6}, "La 4f": {"electrons_per_atom": 0.2, "centre_eV": -1.5, "lower_mark_eV": -4.4, "upper_mark_eV": -0.2}, "Tc 4d": {"electrons_per_atom": 6.2, "centre_eV": -2.3, "lower_mark_eV": -5.0, "upper_mark_eV": -0.6}, "Al 3p": {"electrons_per_atom": 2.1, "centre_eV": -2.56, "lower_mark_eV": -7.0, "upper_mark_eV": -0.7}, "B 2p": {"electrons_per_atom": 2.3, "centre_eV": -3.17, "lower_mark_eV": -5.6, "upper_mark_eV": -1.3}}, "states_at_the_fermi_level_per_eV_per_atom": 0.54, "mean_states_per_eV_per_atom_in_ranges_from_the_fermi_level": {"−1.5 to 0 eV": 0.73, "−0.3 to 0 eV": 0.5, "0 to 0.3 eV": 0.59, "0 to 1.5 eV": 0.48}, "shares_at_the_fermi_level_percent": {"Tc 4d": 65, "La 5d": 15, "Al 3p": 11, "B 2p": 3, "La 4f": 2, "the rest": 5}, "states_at_the_fermi_level_per_eV_per_atom_of_its_element": {"La 5d": 0.48, "La 4f": 0.079, "Tc 4d": 1.06, "Al 3p": 0.17, "B 2p": 0.084}}, "structure": {"cell": {"a": 4.275, "c": 5.696}, "sites": [["La", "1a", 0, 0, 0], ["Tc", "2e", 0, 0.5, 0.5], ["Al", "2h", 0.5, 0.5, 0.2471], ["B", "1b", 0, 0, 0.5]], "relaxed_in": "r²SCAN", "starting_structure": "a calculated one from the Alexandria database"}, "ground_state": {"method": "r²SCAN", "program": "our DFT code", "energy_above_hull_meV_per_atom": 1, "magnetic_order": "ferromagnetic", "kind_of_order_is_decided_in_this_method": false}, "notes_on_the_results": {"notes": ["Within 1.5 eV of the Fermi level the density of states, per eV and atom and averaged over about 0.1 eV, is highest (0.89) at −1.05 eV. Within 1.5 eV of the Fermi level it is lowest (0.30) at +1.30 eV.", "The remaining notes are on the crystal's structure and ground state.", "The magnetic order is undecided, since the lowest states are too close to rank with confidence. DFT often gives a metal weak moments that the real one lacks, so this one's may not be real."]}, "run_times": {"this_property": ["Our DFT code, r²SCAN single point with density of states, 3 runs (6 atoms, 2,700-point k-mesh for the density of states, spin-polarised): from 22 s to 82 s (both of those: 384 k-points) on 16 vCPUs (Intel Xeon), summing to 2.5 min."]}}